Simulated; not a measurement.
{"material": "amorphous SiO₂/largely crystalline HfO₂ with an oxide layer of Be, at 10.9×10¹⁴ cations/cm²", "family": "thinner and thicker dipole layers between amorphous silica and largely crystalline hafnia", "design": {"dopant": "Be", "codopant": null, "share": 50, "cations": 12}, "added_cations_1e14_per_cm2": {"Be": 10.88}, "method": "Learned potentials made this structure. NEP89 quenched the two films, and PET-MAD relaxed them, and then, with every mass set to 25 u, melted the middle of the stack at 5000 K, held it at 3200 K for 4.5 ps, cooled it to 1400 K in 9 ps and then to 100 K, and relaxed it. r²SCAN at 500 eV (PAW, Γ point, dipole correction) then relaxed it for up to 12 steps, towards 0.12 eV/Å. Atoms tagged 0 stayed where the potentials put them, and those tagged 2 moved as one body. The undoped stacks' and crystalline oxides' values were calculated beforehand in the DFT code, with the same PAW files. A threshold shift is the vacuum step of a blank, which is the same stack with a layer of HfO₂, less this stack's. The blank's layer has as many cations as this one. What HSE06 adds to the blank is taken from a blank with eight. No cell was tested for whether bonds still join the silica to the hafnia.", "check_against_measurements": "At this dose the method failed its check. With La, Al and Y, mean shifts from the blank were 0.37 V off, where predicting no shift gives 0.29, though the three came out in the measured order. From the stack with no layer, which wasn't the check's zero, they were 0.20 V off. The measured values were interpolated or scaled from other doses, and the other elements and quantities are unchecked at this one. No measured shift was compared for Be.", "limits": "There is no silicon channel, gate metal or fixed charge, and the layer was put at the interface by hand. The potentials have no explicit long-range electrostatics. PET-MAD's energies favour large dipoles more than r²SCAN's do, so it probably exaggerates differences between layers. The slab's free faces can set its gap. The melt's height is fixed by an assumed volume for each oxide, which the added thickness mostly repeats.", "note": "This is one small glass. Its step scatters from glass to glass by 0.6 to 1.2 V, depending on the layer, so only the mean of many is a prediction. A state's shares are as the DFT code divides it among the atoms, and another division would give other shares.", "zero_of_the_shifts": "The blank only adds HfO₂ to HfO₂, which should shift nothing, yet its vacuum step lies 0.41 ± 0.05 V from that of the stack with no layer, for an unknown cause. So the zero of these shifts is unsure by about that much, and those from the blank were mostly more negative than the measured ones. This layer's mean shift is negative from the blank and positive from the stack with no layer, so the calculation doesn't show which way it moves a threshold.", "threshold_shift_of_all_cells_V": {"mean": -0.054, "standard_error": 0.084, "cells": 128, "mean_from_the_stack_with_no_layer": 0.356}, "r2SCAN": {"vacuum_step_hafnia_less_silica_eV": 0.067, "slab_gap_eV": 3.779, "highest_filled_state_shares": {"O": 0.94, "Si": 0.0, "Hf": 0.06, "Be": 0.0}, "lowest_empty_state_shares": {"O": 0.66, "Si": 0.3, "Hf": 0.0, "Be": 0.04}, "threshold_shift_V": -1.519, "largest_force_left_eV_per_angstrom": 0.118, "dopants": {"Be": {"effective_coordination_number": 2.98, "oxygen_bond_angstrom": 1.565, "share_of_its_oxygens_on_Si": 0.62, "share_of_its_oxygens_on_Hf": 0.38}}, "Si_O_Si_bridges": 37, "oxygens_on_one_Si": 21, "O_O_bonds": 0}, "structure_from_the_learned_potentials": {"cell_angstrom": [10.5, 10.5, 28.0], "elements": "O Si O Si O O Si Si O Si O Si O O O O Si O O O O Si Si O O O Si O O O O O Si O O O O Si O O O O Si O O Si Si Si O O O Si O O Si O O O O O O Si Si O O O O O Si Si Si Si O O O O O Hf O Hf O Hf O O O O Hf O O O Hf O O O Hf Hf O O O O O Hf O O O Hf O O O O O Hf Hf Hf Hf Hf Hf O O Hf O O O O Hf Hf O Hf O O Hf O Hf O O O O Hf Hf Hf O O O O O Be O O O Be Be Be Be Be O O O O Be O Be O Be O Be Be Be O", "tags": "110001111000001110101000011001101010100010010100000011001001111111111100121211121111221212211211111221221222122112122122212212122222111122121211111111111111111111111111", "positions_angstrom": [[1.986, 1.844, 14.735], [8.66, 2.003, 10.702], [5.775, 4.204, 5.481], [0.482, 7.724, 6.124], [7.397, 4.171, 7.491], [2.669, 3.556, 9.866], [5.607, 10.432, 10.671], [3.461, 1.968, 15.499], [5.582, 3.839, 11.582], [7.151, 4.893, 6.044], [1.87, 5.605, 8.359], [2.647, 4.184, 8.37], [4.549, 8.046, 6.382], [10.038, 4.964, 7.355], [7.393, 2.688, 9.697], [7.365, 5.294, 10.18], [6.386, 6.508, 9.741], [0.224, 9.252, 5.58], [7.466, 7.728, 9.735], [6.677, 8.81, 7.495], [5.643, 1.233, 11.522], [1.114, 0.074, 6.032], [10.056, 5.0, 5.724], [2.691, 8.866, 8.285], [0.391, 0.531, 7.4], [1.165, 3.212, 12.185], [2.593, 3.656, 11.493], [0.072, 7.45, 7.699], [1.223, 1.496, 5.251], [10.131, 5.792, 9.791], [0.952, 0.697, 12.456], [8.544, 4.627, 5.22], [2.996, 9.47, 9.73], [0.797, 4.043, 5.244], [3.329, 2.366, 12.201], [3.434, 2.932, 5.535], [6.898, 10.289, 9.674], [5.918, 7.465, 7.013], [4.088, 4.281, 7.634], [10.306, 6.548, 5.242], [3.831, 5.891, 17.069], [8.363, 1.619, 7.585], [0.286, 5.98, 8.38], [10.227, 5.135, 13.076], [2.669, 10.062, 6.086], [8.591, 8.356, 14.275], [9.507, 0.617, 8.208], [7.537, 9.067, 8.84], [5.611, 6.534, 8.305], [2.092, 7.518, 6.072], [8.942, 9.605, 8.312], [4.738, 3.371, 6.438], [9.135, 3.314, 11.531], [9.832, 1.299, 9.717], [7.131, 2.637, 7.975], [1.788, 3.089, 7.497], [10.136, 9.25, 10.961], [5.706, 2.26, 7.208], [6.842, 6.506, 6.076], [4.35, 7.346, 13.225], [4.342, 10.344, 9.652], [0.572, 10.484, 11.121], [4.512, 7.884, 11.756], [5.238, 6.539, 10.946], [3.234, 5.046, 11.913], [3.201, 8.316, 10.883], [5.583, 9.077, 11.59], [1.777, 10.465, 10.074], [7.543, 6.028, 15.552], [10.192, 3.601, 12.814], [1.808, 2.898, 5.86], [3.081, 8.616, 6.72], [5.928, 5.665, 15.606], [1.983, 9.144, 22.776], [9.095, 0.4, 19.029], [5.483, 9.142, 22.772], [2.125, 8.127, 18.839], [0.341, 7.215, 18.708], [5.59, 8.103, 18.404], [3.734, 2.744, 22.338], [5.221, 2.85, 18.77], [3.528, 1.531, 18.649], [5.44, 9.101, 15.455], [8.853, 2.854, 18.575], [3.736, 4.214, 20.947], [7.236, 4.213, 20.956], [5.37, 4.313, 17.337], [1.992, 6.701, 22.721], [0.432, 6.002, 17.137], [0.233, 4.217, 20.96], [7.233, 2.74, 22.343], [8.937, 8.172, 18.81], [5.374, 0.258, 19.101], [8.983, 6.7, 22.728], [3.732, 7.043, 18.74], [9.218, 9.649, 17.328], [0.3, 3.338, 16.49], [0.277, 8.469, 16.977], [2.072, 5.554, 19.061], [1.987, 3.893, 22.768], [7.238, 1.488, 20.757], [4.573, 7.409, 15.219], [3.742, 6.742, 20.762], [0.226, 1.491, 20.762], [2.02, 2.881, 18.362], [5.486, 5.331, 21.244], [0.231, 9.462, 20.963], [7.236, 6.74, 20.766], [7.082, 10.348, 17.412], [3.732, 9.462, 20.956], [8.982, 3.891, 22.776], [0.198, 1.798, 18.514], [1.946, 4.598, 17.078], [3.735, 7.993, 22.349], [1.027, 7.149, 15.523], [0.233, 7.996, 22.356], [8.984, 5.332, 21.252], [1.873, 0.475, 19.141], [5.485, 1.448, 22.708], [7.234, 7.992, 22.352], [3.732, 1.487, 20.757], [7.278, 4.79, 17.713], [7.236, 9.46, 20.958], [5.485, 6.698, 22.722], [6.044, 0.582, 15.525], [0.232, 2.744, 22.346], [7.877, 7.088, 16.736], [5.484, 0.076, 21.239], [0.236, 6.743, 20.771], [8.982, 9.143, 22.78], [1.982, 0.079, 21.245], [5.481, 3.89, 22.769], [7.332, 6.75, 18.615], [3.756, 0.895, 16.717], [1.86, 5.413, 15.22], [9.079, 5.566, 19.159], [1.982, 1.452, 22.713], [8.982, 0.08, 21.246], [7.071, 1.675, 18.515], [1.987, 5.333, 21.246], [10.005, 2.796, 14.216], [8.98, 1.449, 22.719], [8.95, 6.978, 11.758], [5.424, 5.609, 19.098], [7.578, 7.082, 14.258], [4.906, 2.39, 12.102], [3.646, 3.42, 16.275], [6.486, 2.312, 16.692], [4.653, 1.669, 14.46], [9.713, 3.851, 15.421], [9.744, 6.493, 12.953], [1.945, 1.795, 13.051], [5.95, 9.584, 18.247], [6.786, 3.917, 10.661], [8.348, 9.201, 12.902], [10.435, 0.863, 16.743], [2.765, 8.031, 15.548], [8.634, 9.398, 15.446], [7.937, 0.224, 12.985], [8.61, 4.863, 15.365], [9.077, 8.497, 11.722], [7.265, 0.825, 14.142], [0.49, 1.993, 15.564], [10.084, 7.597, 14.061], [4.702, 5.108, 11.675], [8.91, 6.021, 10.584], [8.581, 4.333, 18.366], [8.332, 0.873, 11.693]]}, "structure_after_r2SCAN": {"cell_angstrom": [10.5, 10.5, 28.0], "elements": "O Si O Si O O Si Si O Si O Si O O O O Si O O O O Si Si O O O Si O O O O O Si O O O O Si O O O O Si O O Si Si Si O O O Si O O Si O O O O O O Si Si O O O O O Si Si Si Si O O O O O Hf O Hf O Hf O O O O Hf O O O Hf O O O Hf Hf O O O O O Hf O O O Hf O O O O O Hf Hf Hf Hf Hf Hf O O Hf O O O O Hf Hf O Hf O O Hf O Hf O O O O Hf Hf Hf O O O O O Be O O O Be Be Be Be Be O O O O Be O Be O Be O Be Be Be O", "tags": "110001111000001110101000011001101010100010010100000011001001111111111100121211121111221212211211111221221222122112122122212212122222111122121211111111111111111111111111", "positions_angstrom": [[1.903, 2.031, 14.584], [8.648, 2.08, 10.658], [5.775, 4.204, 5.481], [0.482, 7.724, 6.124], [7.397, 4.171, 7.491], [2.698, 3.562, 9.845], [5.56, 10.418, 10.693], [3.393, 2.268, 15.275], [5.612, 3.809, 11.707], [7.151, 4.893, 6.044], [1.87, 5.605, 8.359], [2.647, 4.184, 8.37], [4.549, 8.046, 6.382], [10.038, 4.964, 7.355], [7.358, 2.689, 9.678], [7.331, 5.282, 10.191], [6.358, 6.499, 9.756], [0.224, 9.252, 5.58], [7.447, 7.714, 9.702], [6.677, 8.81, 7.495], [5.582, 1.123, 11.681], [1.114, 0.074, 6.032], [10.056, 5.0, 5.724], [2.691, 8.866, 8.285], [0.391, 0.531, 7.4], [1.1, 3.271, 12.07], [2.599, 3.617, 11.466], [0.072, 7.45, 7.699], [1.223, 1.496, 5.251], [10.1, 5.803, 9.777], [0.81, 0.739, 12.381], [8.544, 4.627, 5.22], [2.939, 9.496, 9.734], [0.797, 4.043, 5.244], [3.212, 2.256, 12.122], [3.434, 2.932, 5.535], [6.856, 10.28, 9.675], [5.918, 7.465, 7.013], [4.088, 4.281, 7.634], [10.306, 6.548, 5.242], [3.695, 6.211, 16.88], [8.363, 1.619, 7.585], [0.286, 5.98, 8.38], [10.208, 5.257, 12.965], [2.669, 10.062, 6.086], [8.382, 8.478, 14.171], [9.507, 0.617, 8.208], [7.537, 9.067, 8.84], [5.611, 6.534, 8.305], [2.092, 7.518, 6.072], [8.942, 9.605, 8.312], [4.738, 3.371, 6.438], [9.096, 3.432, 11.424], [9.839, 1.309, 9.715], [7.131, 2.637, 7.975], [1.788, 3.089, 7.497], [9.994, 9.288, 10.901], [5.706, 2.26, 7.208], [6.842, 6.506, 6.076], [4.247, 7.354, 13.171], [4.271, 10.399, 9.691], [0.426, 10.531, 11.04], [4.44, 7.841, 11.693], [5.175, 6.492, 10.921], [3.247, 4.971, 11.964], [3.126, 8.311, 10.851], [5.545, 8.987, 11.487], [1.67, 10.434, 10.033], [7.372, 6.154, 15.388], [10.16, 3.725, 12.703], [1.808, 2.898, 5.86], [3.081, 8.616, 6.72], [5.767, 5.793, 15.447], [1.822, 9.475, 22.589], [8.943, 0.713, 18.836], [5.322, 9.473, 22.585], [1.95, 8.421, 18.659], [0.168, 7.499, 18.523], [5.435, 8.394, 18.197], [3.573, 3.075, 22.152], [5.065, 3.122, 18.589], [3.418, 1.8, 18.46], [5.324, 9.325, 15.272], [8.75, 3.159, 18.397], [3.575, 4.545, 20.761], [7.074, 4.544, 20.77], [5.211, 4.592, 17.19], [1.831, 7.032, 22.534], [0.293, 6.291, 16.941], [0.072, 4.548, 20.773], [7.072, 3.071, 22.156], [8.754, 8.47, 18.588], [5.219, 0.54, 18.914], [8.822, 7.031, 22.541], [3.559, 7.356, 18.572], [9.088, 9.948, 17.148], [0.205, 3.602, 16.302], [0.136, 8.766, 16.81], [1.93, 5.854, 18.86], [1.826, 4.224, 22.581], [7.076, 1.819, 20.57], [4.43, 7.614, 15.141], [3.58, 7.073, 20.575], [0.064, 1.822, 20.575], [1.927, 3.164, 18.144], [5.325, 5.662, 21.058], [0.07, 9.793, 20.776], [7.075, 7.071, 20.579], [6.945, 10.617, 17.254], [3.571, 9.793, 20.769], [8.82, 4.222, 22.589], [0.093, 2.098, 18.339], [1.804, 4.899, 16.882], [3.574, 8.324, 22.162], [0.919, 7.476, 15.369], [0.072, 8.327, 22.169], [8.822, 5.663, 21.065], [1.728, 0.785, 18.938], [5.323, 1.779, 22.521], [7.072, 8.323, 22.166], [3.571, 1.818, 20.57], [7.111, 5.024, 17.592], [7.074, 9.791, 20.771], [5.324, 7.029, 22.535], [5.935, 0.79, 15.42], [0.071, 3.075, 22.159], [7.717, 7.238, 16.543], [5.323, 0.407, 21.052], [0.074, 7.074, 20.584], [8.82, 9.474, 22.593], [1.821, 0.41, 21.058], [5.32, 4.221, 22.582], [7.161, 7.032, 18.432], [3.766, 1.204, 16.471], [1.757, 5.747, 15.045], [8.936, 5.878, 18.964], [1.82, 1.783, 22.526], [8.82, 0.411, 21.059], [6.972, 1.97, 18.345], [1.825, 5.664, 21.059], [9.904, 2.928, 14.094], [8.818, 1.78, 22.532], [8.841, 7.03, 11.705], [5.251, 5.915, 18.914], [7.382, 7.201, 14.094], [4.794, 2.176, 12.508], [3.522, 3.719, 16.03], [6.369, 2.562, 16.531], [4.595, 1.988, 14.187], [9.579, 4.031, 15.261], [9.621, 6.587, 12.914], [1.816, 1.818, 12.941], [5.808, 9.868, 18.087], [6.759, 3.921, 10.759], [8.143, 9.304, 12.788], [10.311, 1.135, 16.558], [2.658, 8.36, 15.376], [8.424, 9.54, 15.323], [7.8, 0.347, 12.913], [8.446, 4.999, 15.182], [8.925, 8.554, 11.666], [7.178, 1.03, 14.057], [0.383, 2.219, 15.405], [9.892, 7.744, 13.97], [4.722, 5.038, 11.767], [8.873, 6.02, 10.58], [8.443, 4.625, 18.203], [8.328, 0.98, 11.668]]}, "run_times": ["melt and quench of 2 cells with the learned potential PET-MAD, 64 runs (168 atoms): 2,757 to 4,748 s each on 4 vCPUs (AMD EPYC, Intel Xeon).", "r²SCAN relaxation, 128 runs (168 atoms): 110 to 756 s each on 16 vCPUs (AMD EPYC, Intel Xeon).", "HSE06 single point, 4 runs (168 atoms): 396 to 638 s each on 16 vCPUs (AMD EPYC, Intel Xeon)."]}